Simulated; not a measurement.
{"series": "A free film of a compound in the phase polar orthorhombic (Pca2₁) with (111) faces, 3 layers of cations thick, at its crystal's own lattice, with 4 × (O replaced by 2 F) on each face of the cell", "what_changes": "the compound", "about": "These values are gathered from the members' own records, and the series may have further members that aren't given here. A pair of members is compared in the methods that have both. The methods disagree on it if two put it in opposite orders, each by more than any stated margin, and it's otherwise too close to tell if one is within that margin. Signs are counted likewise. A percentage is null where the mean size is within the margin. Agreement between methods doesn't show that they're right.", "quantities": [{"quantity": "the film's energy over the compound's usual crystal, against free HF and H2O at 0 K, in meV per cation", "methods_and_checks": ["Single points, in VASP unless another code is named, on r²SCAN+rVV10 structures that the learned potential PET-MAD searched, at 0 K with static nuclei. One-shot HSE06 is HSE06's energy and levels on r²SCAN+rVV10's orbitals, without self-consistency. It hasn't been checked against measurements. A search with twice the effort, from another seed, found a lower form, by over 0.02 J/m², in 3 of 34 films with an ending or moved ions that keep their phase. The largest gain was 0.09 J/m², or 8% of their mean surface energy. The records give the forms so found, but a film with no such start may have missed as much."], "members": [{"member": "HfO2", "note": "A film that we count as having left this phase is 0.04 J/m² lower in r²SCAN+rVV10. Its faces have over 11 μC/cm² of uncancelled charge. It may be partway to the tetragonal (P4₂/nmc) phase, whose crystal, turned and evenly strained, fits its middle better than its own does: the atoms are a root-mean-square 0.27 Å off, against 0.29. It was cut through a plane of cations, which left at least one face grooved or stepped, with its outer plane only partly filled. Its layers here are equal groups of cations in order of their heights as cut, and one may span two planes. It's so thin that our marks say little about its phase. It lies on another cut of the crystal than the one that breaks the fewest bonds, on which it ended higher or left its phase. Like films may lie on either cut, and a difference between them can be mainly due to that. The bare film that its change counts from lies on another cut of the crystal, so that change includes rearranging the film from one cut to the other.", "r²SCAN+rVV10": -418.0, "r²SCAN": -493.2, "PBEsol": -387.2, "LDA": -443.9, "one-shot HSE06": -434.0, "HSE06": -436.6}, {"member": "Hf0.5Zr0.5O2", "note": "A film that we count as having left this phase is 0.04 J/m² lower in r²SCAN+rVV10. Its faces have over 11 μC/cm² of uncancelled charge. It may be partway to the tetragonal (P4₂/nmc) phase, whose crystal, turned and evenly strained, fits its middle better than its own does: the atoms are a root-mean-square 0.26 Å off, against 0.28. It was cut through a plane of cations, which left at least one face grooved or stepped, with its outer plane only partly filled. Its layers here are equal groups of cations in order of their heights as cut, and one may span two planes. It's so thin that our marks say little about its phase. It lies on another cut of the crystal than the one that breaks the fewest bonds, on which it ended higher or left its phase. Like films may lie on either cut, and a difference between them can be mainly due to that. The bare film that its change counts from lies on another cut of the crystal, so that change includes rearranging the film from one cut to the other.", "r²SCAN+rVV10": -455.3, "r²SCAN": -527.9, "PBEsol": -421.2, "LDA": -477.1, "one-shot HSE06": -468.7, "HSE06": -471.9}], "agreement": {"margin": 3.0, "all methods": {"on_each_member's_sign": {"agree": 2, "disagree": 0}, "on_each_pair's_order": {"agree": 1, "disagree": 0}}, "r²SCAN against r²SCAN+rVV10": {"on_each_member's_sign": {"agree": 2, "disagree": 0}, "on_each_pair's_order": {"agree": 1, "disagree": 0}, "mean_difference": -73.9, "mean_absolute_difference_as_percent_of_the_mean_size": 16.9, "mean_absolute_difference_in_changes_between_members_as_percent_of_their_mean_size": 7.0}, "PBEsol against r²SCAN+rVV10": {"on_each_member's_sign": {"agree": 2, "disagree": 0}, "on_each_pair's_order": {"agree": 1, "disagree": 0}, "mean_difference": 32.5, "mean_absolute_difference_as_percent_of_the_mean_size": 7.4, "mean_absolute_difference_in_changes_between_members_as_percent_of_their_mean_size": 8.8}, "LDA against r²SCAN+rVV10": {"on_each_member's_sign": {"agree": 2, "disagree": 0}, "on_each_pair's_order": {"agree": 1, "disagree": 0}, "mean_difference": -23.8, "mean_absolute_difference_as_percent_of_the_mean_size": 5.5, "mean_absolute_difference_in_changes_between_members_as_percent_of_their_mean_size": 11.0}, "one-shot HSE06 against r²SCAN+rVV10": {"on_each_member's_sign": {"agree": 2, "disagree": 0}, "on_each_pair's_order": {"agree": 1, "disagree": 0}, "mean_difference": -14.7, "mean_absolute_difference_as_percent_of_the_mean_size": 3.4, "mean_absolute_difference_in_changes_between_members_as_percent_of_their_mean_size": 7.0}, "HSE06 against r²SCAN+rVV10": {"on_each_member's_sign": {"agree": 2, "disagree": 0}, "on_each_pair's_order": {"agree": 1, "disagree": 0}, "mean_difference": -17.6, "mean_absolute_difference_as_percent_of_the_mean_size": 4.0, "mean_absolute_difference_in_changes_between_members_as_percent_of_their_mean_size": 5.4}}}, {"quantity": "the film's gap, in eV", "methods_and_checks": ["Single points, in VASP unless another code is named, on r²SCAN+rVV10 structures that the learned potential PET-MAD searched, at 0 K with static nuclei. One-shot HSE06 is HSE06's energy and levels on r²SCAN+rVV10's orbitals, without self-consistency. The crystals' ionisation energies in HSE06, one-shot or self-consistent, against 9 from photoemission on oxides and GaN: 7% off on average (our mark is 10%), and 3 are too large in size; the changes between them are 71% off (mark 50%), and 24 of 27 go the right way. This missed our marks. A search with twice the effort, from another seed, found a lower form, by over 0.02 J/m², in 3 of 34 films with an ending or moved ions that keep their phase. The largest gain was 0.09 J/m², or 8% of their mean surface energy. The records give the forms so found, but a film with no such start may have missed as much. One-shot gaps are wider than self-consistent ones by 10% in TiO2, 32% in CeO2, and within 5% of them in our other compounds that had both."], "members": [{"member": "HfO2", "note": "A film that we count as having left this phase is 0.04 J/m² lower in r²SCAN+rVV10. Its faces have over 11 μC/cm² of uncancelled charge. It may be partway to the tetragonal (P4₂/nmc) phase, whose crystal, turned and evenly strained, fits its middle better than its own does: the atoms are a root-mean-square 0.27 Å off, against 0.29. It was cut through a plane of cations, which left at least one face grooved or stepped, with its outer plane only partly filled. Its layers here are equal groups of cations in order of their heights as cut, and one may span two planes. It's so thin that our marks say little about its phase. It lies on another cut of the crystal than the one that breaks the fewest bonds, on which it ended higher or left its phase. Like films may lie on either cut, and a difference between them can be mainly due to that. The bare film that its change counts from lies on another cut of the crystal, so that change includes rearranging the film from one cut to the other.", "r²SCAN+rVV10": 5.43, "one-shot HSE06": 6.7, "HSE06": 6.6}, {"member": "Hf0.5Zr0.5O2", "note": "A film that we count as having left this phase is 0.04 J/m² lower in r²SCAN+rVV10. Its faces have over 11 μC/cm² of uncancelled charge. It may be partway to the tetragonal (P4₂/nmc) phase, whose crystal, turned and evenly strained, fits its middle better than its own does: the atoms are a root-mean-square 0.26 Å off, against 0.28. It was cut through a plane of cations, which left at least one face grooved or stepped, with its outer plane only partly filled. Its layers here are equal groups of cations in order of their heights as cut, and one may span two planes. It's so thin that our marks say little about its phase. It lies on another cut of the crystal than the one that breaks the fewest bonds, on which it ended higher or left its phase. Like films may lie on either cut, and a difference between them can be mainly due to that. The bare film that its change counts from lies on another cut of the crystal, so that change includes rearranging the film from one cut to the other.", "r²SCAN+rVV10": 5.12, "one-shot HSE06": 6.37, "HSE06": 6.28}], "agreement": {"margin": 0.05, "all methods": {"on_each_member's_sign": {"agree": 2, "disagree": 0}, "on_each_pair's_order": {"agree": 1, "disagree": 0}}, "one-shot HSE06 against r²SCAN+rVV10": {"on_each_member's_sign": {"agree": 2, "disagree": 0}, "on_each_pair's_order": {"agree": 1, "disagree": 0}, "mean_difference": 1.26, "mean_absolute_difference_as_percent_of_the_mean_size": 23.9, "mean_absolute_difference_in_changes_between_members_as_percent_of_their_mean_size": 6.5}, "HSE06 against r²SCAN+rVV10": {"on_each_member's_sign": {"agree": 2, "disagree": 0}, "on_each_pair's_order": {"agree": 1, "disagree": 0}, "mean_difference": 1.17, "mean_absolute_difference_as_percent_of_the_mean_size": 22.1, "mean_absolute_difference_in_changes_between_members_as_percent_of_their_mean_size": 3.2}}}, {"quantity": "the energy of the change from the bare film, against free HF and H2O at 0 K, in eV for each (O replaced by 2 F)", "methods_and_checks": ["Single points, in VASP unless another code is named, on r²SCAN+rVV10 structures that the learned potential PET-MAD searched, at 0 K with static nuclei. One-shot HSE06 is HSE06's energy and levels on r²SCAN+rVV10's orbitals, without self-consistency. It hasn't been checked against measurements. A search with twice the effort, from another seed, found a lower form, by over 0.02 J/m², in 3 of 34 films with an ending or moved ions that keep their phase. The largest gain was 0.09 J/m², or 8% of their mean surface energy. The records give the forms so found, but a film with no such start may have missed as much."], "members": [{"member": "HfO2", "note": "A film that we count as having left this phase is 0.04 J/m² lower in r²SCAN+rVV10. Its faces have over 11 μC/cm² of uncancelled charge. It may be partway to the tetragonal (P4₂/nmc) phase, whose crystal, turned and evenly strained, fits its middle better than its own does: the atoms are a root-mean-square 0.27 Å off, against 0.29. It was cut through a plane of cations, which left at least one face grooved or stepped, with its outer plane only partly filled. Its layers here are equal groups of cations in order of their heights as cut, and one may span two planes. It's so thin that our marks say little about its phase. It lies on another cut of the crystal than the one that breaks the fewest bonds, on which it ended higher or left its phase. Like films may lie on either cut, and a difference between them can be mainly due to that. The bare film that its change counts from lies on another cut of the crystal, so that change includes rearranging the film from one cut to the other.", "r²SCAN+rVV10": -1.871, "r²SCAN": -1.833, "PBEsol": -1.614, "LDA": -1.852, "one-shot HSE06": -1.663, "HSE06": -1.664}, {"member": "Hf0.5Zr0.5O2", "note": "A film that we count as having left this phase is 0.04 J/m² lower in r²SCAN+rVV10. Its faces have over 11 μC/cm² of uncancelled charge. It may be partway to the tetragonal (P4₂/nmc) phase, whose crystal, turned and evenly strained, fits its middle better than its own does: the atoms are a root-mean-square 0.26 Å off, against 0.28. It was cut through a plane of cations, which left at least one face grooved or stepped, with its outer plane only partly filled. Its layers here are equal groups of cations in order of their heights as cut, and one may span two planes. It's so thin that our marks say little about its phase. It lies on another cut of the crystal than the one that breaks the fewest bonds, on which it ended higher or left its phase. Like films may lie on either cut, and a difference between them can be mainly due to that. The bare film that its change counts from lies on another cut of the crystal, so that change includes rearranging the film from one cut to the other.", "r²SCAN+rVV10": -1.869, "r²SCAN": -1.832, "PBEsol": -1.624, "LDA": -1.855, "one-shot HSE06": -1.678, "HSE06": -1.681}], "agreement": {"margin": 0.03, "all methods": {"on_each_member's_sign": {"agree": 2, "disagree": 0}, "on_each_pair's_order": {"agree": 0, "disagree": 0, "too_close_to_tell": 1}}, "r²SCAN against r²SCAN+rVV10": {"on_each_member's_sign": {"agree": 2, "disagree": 0}, "on_each_pair's_order": {"agree": 0, "disagree": 0, "too_close_to_tell": 1}, "mean_difference": 0.0375, "mean_absolute_difference_as_percent_of_the_mean_size": 2.0, "mean_absolute_difference_in_changes_between_members_as_percent_of_their_mean_size": null}, "PBEsol against r²SCAN+rVV10": {"on_each_member's_sign": {"agree": 2, "disagree": 0}, "on_each_pair's_order": {"agree": 0, "disagree": 0, "too_close_to_tell": 1}, "mean_difference": 0.251, "mean_absolute_difference_as_percent_of_the_mean_size": 13.4, "mean_absolute_difference_in_changes_between_members_as_percent_of_their_mean_size": null}, "LDA against r²SCAN+rVV10": {"on_each_member's_sign": {"agree": 2, "disagree": 0}, "on_each_pair's_order": {"agree": 0, "disagree": 0, "too_close_to_tell": 1}, "mean_difference": 0.0165, "mean_absolute_difference_as_percent_of_the_mean_size": 0.9, "mean_absolute_difference_in_changes_between_members_as_percent_of_their_mean_size": null}, "one-shot HSE06 against r²SCAN+rVV10": {"on_each_member's_sign": {"agree": 2, "disagree": 0}, "on_each_pair's_order": {"agree": 0, "disagree": 0, "too_close_to_tell": 1}, "mean_difference": 0.2, "mean_absolute_difference_as_percent_of_the_mean_size": 10.7, "mean_absolute_difference_in_changes_between_members_as_percent_of_their_mean_size": null}, "HSE06 against r²SCAN+rVV10": {"on_each_member's_sign": {"agree": 2, "disagree": 0}, "on_each_pair's_order": {"agree": 0, "disagree": 0, "too_close_to_tell": 1}, "mean_difference": 0.198, "mean_absolute_difference_as_percent_of_the_mean_size": 10.6, "mean_absolute_difference_in_changes_between_members_as_percent_of_their_mean_size": null}}}, {"quantity": "the vacuum's level beside the polarisation's negative face, over that beside its positive one, in eV", "methods_and_checks": ["Single points, in VASP unless another code is named, on r²SCAN+rVV10 structures that the learned potential PET-MAD searched, at 0 K with static nuclei. One-shot HSE06 is HSE06's energy and levels on r²SCAN+rVV10's orbitals, without self-consistency. It hasn't been checked against measurements. A search with twice the effort, from another seed, found a lower form, by over 0.02 J/m², in 3 of 34 films with an ending or moved ions that keep their phase. The largest gain was 0.09 J/m², or 8% of their mean surface energy. The records give the forms so found, but a film with no such start may have missed as much."], "members": [{"member": "HfO2", "note": "A film that we count as having left this phase is 0.04 J/m² lower in r²SCAN+rVV10. Its faces have over 11 μC/cm² of uncancelled charge. It may be partway to the tetragonal (P4₂/nmc) phase, whose crystal, turned and evenly strained, fits its middle better than its own does: the atoms are a root-mean-square 0.27 Å off, against 0.29. It was cut through a plane of cations, which left at least one face grooved or stepped, with its outer plane only partly filled. Its layers here are equal groups of cations in order of their heights as cut, and one may span two planes. It's so thin that our marks say little about its phase. It lies on another cut of the crystal than the one that breaks the fewest bonds, on which it ended higher or left its phase. Like films may lie on either cut, and a difference between them can be mainly due to that. The bare film that its change counts from lies on another cut of the crystal, so that change includes rearranging the film from one cut to the other.", "r²SCAN+rVV10": 0.43, "r²SCAN": 0.43, "PBEsol": 0.39, "LDA": 0.39}, {"member": "Hf0.5Zr0.5O2", "note": "A film that we count as having left this phase is 0.04 J/m² lower in r²SCAN+rVV10. Its faces have over 11 μC/cm² of uncancelled charge. It may be partway to the tetragonal (P4₂/nmc) phase, whose crystal, turned and evenly strained, fits its middle better than its own does: the atoms are a root-mean-square 0.26 Å off, against 0.28. It was cut through a plane of cations, which left at least one face grooved or stepped, with its outer plane only partly filled. Its layers here are equal groups of cations in order of their heights as cut, and one may span two planes. It's so thin that our marks say little about its phase. It lies on another cut of the crystal than the one that breaks the fewest bonds, on which it ended higher or left its phase. Like films may lie on either cut, and a difference between them can be mainly due to that. The bare film that its change counts from lies on another cut of the crystal, so that change includes rearranging the film from one cut to the other.", "r²SCAN+rVV10": 0.2, "r²SCAN": 0.21, "PBEsol": 0.18, "LDA": 0.18}], "agreement": {"margin": 0.05, "all methods": {"on_each_member's_sign": {"agree": 2, "disagree": 0}, "on_each_pair's_order": {"agree": 1, "disagree": 0}}, "r²SCAN against r²SCAN+rVV10": {"on_each_member's_sign": {"agree": 2, "disagree": 0}, "on_each_pair's_order": {"agree": 1, "disagree": 0}, "mean_difference": 0.005, "mean_absolute_difference_as_percent_of_the_mean_size": 1.6, "mean_absolute_difference_in_changes_between_members_as_percent_of_their_mean_size": 4.3}, "PBEsol against r²SCAN+rVV10": {"on_each_member's_sign": {"agree": 2, "disagree": 0}, "on_each_pair's_order": {"agree": 1, "disagree": 0}, "mean_difference": -0.03, "mean_absolute_difference_as_percent_of_the_mean_size": 9.5, "mean_absolute_difference_in_changes_between_members_as_percent_of_their_mean_size": 8.7}, "LDA against r²SCAN+rVV10": {"on_each_member's_sign": {"agree": 2, "disagree": 0}, "on_each_pair's_order": {"agree": 1, "disagree": 0}, "mean_difference": -0.03, "mean_absolute_difference_as_percent_of_the_mean_size": 9.5, "mean_absolute_difference_in_changes_between_members_as_percent_of_their_mean_size": 8.7}}}, {"quantity": "the polar shift in the film's middle, as a percentage of the crystal's", "methods_and_checks": ["Single points, in VASP unless another code is named, on r²SCAN+rVV10 structures that the learned potential PET-MAD searched, at 0 K with static nuclei. One-shot HSE06 is HSE06's energy and levels on r²SCAN+rVV10's orbitals, without self-consistency. It hasn't been checked against measurements. A search with twice the effort, from another seed, found a lower form, by over 0.02 J/m², in 3 of 34 films with an ending or moved ions that keep their phase. The largest gain was 0.09 J/m², or 8% of their mean surface energy. The records give the forms so found, but a film with no such start may have missed as much."], "members": [{"member": "HfO2", "note": "A film that we count as having left this phase is 0.04 J/m² lower in r²SCAN+rVV10. Its faces have over 11 μC/cm² of uncancelled charge. It may be partway to the tetragonal (P4₂/nmc) phase, whose crystal, turned and evenly strained, fits its middle better than its own does: the atoms are a root-mean-square 0.27 Å off, against 0.29. It was cut through a plane of cations, which left at least one face grooved or stepped, with its outer plane only partly filled. Its layers here are equal groups of cations in order of their heights as cut, and one may span two planes. It's so thin that our marks say little about its phase. It lies on another cut of the crystal than the one that breaks the fewest bonds, on which it ended higher or left its phase. Like films may lie on either cut, and a difference between them can be mainly due to that. The bare film that its change counts from lies on another cut of the crystal, so that change includes rearranging the film from one cut to the other.", "r²SCAN+rVV10": 48.0}, {"member": "Hf0.5Zr0.5O2", "note": "A film that we count as having left this phase is 0.04 J/m² lower in r²SCAN+rVV10. Its faces have over 11 μC/cm² of uncancelled charge. It may be partway to the tetragonal (P4₂/nmc) phase, whose crystal, turned and evenly strained, fits its middle better than its own does: the atoms are a root-mean-square 0.26 Å off, against 0.28. It was cut through a plane of cations, which left at least one face grooved or stepped, with its outer plane only partly filled. Its layers here are equal groups of cations in order of their heights as cut, and one may span two planes. It's so thin that our marks say little about its phase. It lies on another cut of the crystal than the one that breaks the fewest bonds, on which it ended higher or left its phase. Like films may lie on either cut, and a difference between them can be mainly due to that. The bare film that its change counts from lies on another cut of the crystal, so that change includes rearranging the film from one cut to the other.", "r²SCAN+rVV10": 46.0}]}]}